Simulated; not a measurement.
{"formula": "Pd8InGa2", "space_group": "C2/m", "property": "optical response and colour of a metal", "method": {"name": "r²SCAN", "program": "dft", "known_error": "In our tests on 21 metals, its reflectance near 633 nm missed the measured one by 4 percentage points in the median, but by 19 to 28 in copper, TiN and AuAl₂, and in an earlier test by 38 in VN."}, "notes": ["The spectrum is that of independent particles, without local fields or spin–orbit coupling. The free electrons' damping isn't calculated, but taken as 0.1 eV. The transitions between bands are smeared by 0.1 eV, and their lifetimes, which would smooth peaks and dips, are left out.", "A reflectance is a flat surface's at normal incidence, and the colour is that of its mirror reflection in daylight. They and ε are means over polarisations. The film is free-standing and has that mean ε, and the sunlight is AM1.5G. The sphere is far smaller than the wavelength, and a value for a range is a mean over photon energy.", "The lowest plasmon is taken as the first energy at which ε₁ rises through zero with an ε₂ under 2, or under 5 if that zero is sharp."], "values": {"unscreened_plasma_energy_of_free_electrons_eV": 5.17, "least_unscreened_plasma_energy_over_polarisations_eV": 4.92, "polarisation_of_plasmon_and_onset": "in the direction in which the crystal conducts best", "lowest_plasmon_eV": null, "interband_onset_eV": null, "reflectance_percent": {"450 nm": 53, "550 nm": 58, "633 nm": 61, "650 nm": 61}, "permittivity_at_633_nm": {"ε1": -7.2, "ε2": 17}, "interband_ε2": {"0.5 eV": 68, "0.75 eV": 39, "1 eV": 29, "1.25 eV": 27, "1.5 eV": 20, "2 eV": 16, "3 eV": 9.6, "5 eV": 5.8}, "plasmonic_quality_−ε1/ε2_at_633_nm": 0.44, "colour_CIELAB": {"L*": 81, "a*": 0, "b*": 4, "C*": 4}, "sunlight_absorbed_by_an_opaque_piece_percent": 35, "daylight_through_a_10_nm_film_percent": 28, "width_of_hyperbolic_range_eV": 0.0, "absorption_of_a_small_sphere_in_water_um2_per_um3": {"400 to 700 nm": 21, "700 to 1350 nm": 5.2}, "mean_interband_ε2_from_800_to_2500_nm": 33}, "structure": {"cell": {"a": 13.875, "b": 4.06, "c": 6.33, "beta": 109.95}, "sites": [["Pd", "4i", 0.1026, 0, 0.474], ["Pd", "4i", 0.1786, 0, 0.9319], ["Pd", "4i", 0.3391, 0, 0.7639], ["Pd", "4i", 0.4611, 0, 0.2679], ["In", "2a", 0, 0, 0], ["Ga", "4i", 0.288, 0, 0.3349]], "relaxed_in": "r²SCAN", "starting_structure": "a calculated one from the Alexandria database"}, "ground_state": {"method": "r²SCAN", "program": "dft", "energy_above_hull_meV_per_atom": 35, "magnetic_order": "none"}, "notes_on_the_results": {"notes": ["The free electrons' plasma energy is 5.17 eV (5.6 at 35° from c, 5.0 along b and 4.9 at 55° from a). The plasmon is given for light polarised in the direction in which the crystal conducts best. That polarisation's ε₁ first rises through zero at 4.66 eV, but with an ε₂ of 5.7 that is too damped to count as a plasmon. That polarisation has no plasmon up to 24 eV.", "For light polarised in the direction in which the crystal conducts best, the ε₂ of the transitions between bands is already over 1 at 0.3 eV, the lowest energy that is looked at, so no onset is given.", "The absorption of a small sphere of it in water has no strong, clear peak between 0.5 and 5 eV, but rises to 69 μm² per μm³ by 5 eV. The sphere's plasmon needs ε₁ near −3.5 and a small ε₂.", "From 4.66 eV to 5.69 eV, ε₁ is negative for one polarisation and positive for another, and that is the widest of several such stretches. But to count as hyperbolic it has to be larger in size than ε₂ in both, and no such range is 0.05 eV wide. Within that stretch it comes nearest at 5.24 eV, where ε is −0.71 + 5.7i at 55° from c and 0.33 + 5.6i at 35° from a."]}, "run_times": {"this_property": ["r²SCAN single point with independent-particle optics (11 atoms, 432 k-points, 186 bands, k·p interpolation between the k-points): 97 s on 16 vCPUs (AMD EPYC)."]}}